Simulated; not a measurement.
{"formula": "Fe4Al3", "space_group": "I4/mmm", "property": "altermagnetism and spin splitting", "method": {"name": "r²SCAN", "program": "dft", "known_error": "Its classing of a given order agreed with a second analysis for all 137 antiferromagnets in our tests, so it is as sure as the calculated order and structure."}, "notes": ["In the calculated order, spins are parallel out to 4.59 Å, and opposed in all of the Fe1–Fe1 pairs at 4.78 Å and in none of the Fe1–Fe2 pairs at 4.98 Å. An element's sites are numbered as they come in the structure. The real crystal's pattern can be another.", "The remaining notes are on the crystal's structure and ground state.", "r²SCAN puts the magnetic metals Cr, Fe and Co too low in energy beside many of their compounds, so one that has been made can seem unstable, most of all where that element is among its competing phases.", "r²SCAN can give a metal moments that are too large, or that the real one lacks, and can choose the wrong order."], "values": {"is_altermagnet": false, "largest_spin_moment_within_a_sphere_μB": 2.69}, "structure": {"cell": {"a": 3.05, "c": 19.151}, "sites": [["Fe", "4e", 0, 0, 0.1385], ["Fe", "4e", 0, 0, 0.4268], ["Al", "2a", 0, 0, 0], ["Al", "4e", 0, 0, 0.2931]], "relaxed_in": "r²SCAN", "starting_structure": "a calculated one from the Alexandria database"}, "ground_state": {"method": "r²SCAN", "program": "dft", "energy_above_hull_meV_per_atom": 38, "magnetic_order": "antiferromagnetic"}, "notes_on_the_results": {"notes": ["It isn't an altermagnet, since a translation takes one spin's atoms to the other's, which makes the two spins' bands the same at every k-point. None of the orders that were searched is one."]}}